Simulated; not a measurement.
{"formula": "C7H9FO3", "space_group": "P2_12_12_1", "property": "refractive index and optical absorption", "method": {"name": "r²SCAN+rVV10 by independent particles, moved to HSE06's gap, without excitons, local fields, phonons or spin–orbit coupling", "program": "dft", "known_error": "In our tests on three crystals of molecules or rare-gas atoms the refractive index was 6 to 9% too high, partly because their relaxed cells are denser than the measured ones."}, "notes": ["Local fields, which are strong in a molecule or a molecular ion, would lower the index most along its bonds, and can halve the birefringence, though they hardly changed a carbonate's.", "The onsets rest on HSE06's gap, which is too narrow in such crystals, and leave out excitons, which lower a real edge and so take back much of that error, or reverse it. In our two tests, that gap lay 0.3 and 0.4 eV above the measured edge of absorption.", "The remaining notes are on the crystal's structure and ground state.", "In a crystal of molecules, the gap in r²SCAN+rVV10 was typically 35 to 45% narrower than by G₀W₀ in our tests."], "values": {"refractive_index_at_long_wavelengths": 1.62, "electronic_permittivity": 2.63, "refractive_index_at_589_nm": 1.65, "refractive_index_at_589_nm_by_polarisation": {"along a": 1.54, "along b": 1.58, "along c": 1.81}, "birefringence_at_long_wavelengths": 0.229, "birefringence_at_589_nm": 0.269, "abbe_number": 30, "onset_of_direct_absorption_at_1_per_μm_eV": 4.78, "onset_above_band_gap_eV": 0.16, "onset_of_direct_absorption_at_10_per_μm_eV": 4.84, "direct_absorption_at_589_nm_per_μm": 0, "efficiency_of_an_ideal_solar_cell_0.5_μm_thick_by_direct_absorption_percent": 0.0}, "structure": {"cell": {"a": 4.435, "b": 10.518, "c": 15.406}, "sites": [["C", "4a", 0.1003, 0.1186, 0.4105], ["C", "4a", 0.1008, 0.1338, 0.2504], ["C", "4a", 0.174, 0.2054, 0.3333], ["C", "4a", 0.1726, 0.0563, 0.824], ["C", "4a", 0.2087, 0.9849, 0.7447], ["C", "4a", 0.1837, 0.0791, 0.9841], ["C", "4a", 0.2534, 0.9915, 0.4027], ["H", "4a", -0.0055, 0.6705, 0.8331], ["H", "4a", 0.0106, 0.2321, 0.5075], ["H", "4a", 0.0343, 0.291, 0.3375], ["H", "4a", 0.017, 0.028, 0.0232], ["H", "4a", 0.1173, 0.9173, 0.5259], ["H", "4a", 0.1379, 0.6068, 0.2495], ["H", "4a", 0.0666, 0.149, 0.8187], ["H", "4a", 0.1446, 0.6014, 0.0901], ["H", "4a", 0.1017, 0.1748, 0.9707], ["O", "4a", 0.0172, 0.7637, 0.8349], ["O", "4a", 0.0925, 0.0164, 0.6752], ["O", "4a", 0.182, 0.1783, 0.4895], ["F", "4a", 0.1501, 0.2104, 0.1784]], "relaxed_in": "r²SCAN+rVV10", "starting_structure": "a measured one from the Crystallography Open Database"}, "ground_state": {"method": "r²SCAN+rVV10", "program": "dft", "energy_above_hull_meV_per_atom": 240, "magnetic_order": "none"}, "notes_on_the_results": {"notes": ["Every transition is moved up by 1.22 eV, which makes the least direct gap 4.76 eV, as in HSE06. The band gap in HSE06 is 4.62 eV, and without phonons nothing is absorbed between the two.", "The transition across r²SCAN+rVV10's least direct gap, at Γ, is forbidden or nearly so: its Kane energy 2|p|²/m is under 0.01 eV. The first transition at that point whose mean Kane energy is 1 eV or more lies 0.32 eV higher. But absorption is strong just above that gap, so the transition across the least direct gap doesn't describe the edge.", "The polarisations' onsets lie close together: their spread, from where one reaches 1 per μm to where all do, is 0.02 eV.", "Up to 12 eV, the mean ε₂, smoothed by 0.1 eV, has 5 peaks, of which the lowest in energy and the most prominent are 3.8 at 5.4 eV, 0.43 at 6.0 eV, 0.90 at 8.6 eV and 2.0 at 11.6 eV.", "The remaining notes are on the crystal's structure and ground state.", "Its volume ends 8% smaller than in the measured structure from which it began. The calculation leaves out thermal and zero-point expansion."]}, "run_times": {"this_property": ["HSE06 single point with band energies (80 atoms, 10 k-points, bands at 6 k-points): 75 s on 32 vCPUs (Intel Xeon).", "r²SCAN+rVV10 single point with independent-particle optics (80 atoms, 30 k-points, 306 bands, k·p interpolation between the k-points): 2.1 min on 16 vCPUs (Intel Xeon).", "r²SCAN+rVV10 single point with independent-particle optics (80 atoms, 30 k-points, 1 k-point for the optics, 117 empty bands): 2.3 min on 16 vCPUs (Intel Xeon).", "Together these used 1.8 vCPU-hours."]}}